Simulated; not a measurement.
{"formula": "BaAg2SnTe3S", "space_group": "P1", "property": "Pockels effect", "method": {"name": "r²SCAN perturbation theory for χ⁽²⁾, the Raman tensors and the Born charges, and r²SCAN+rVV10 finite displacements for the vibrations at Γ, in a clamped cell at 0 K and at low optical frequency", "program": "The DFT code, with our own scripts for combining those by Veithen, Gonze and Ghosez's formula", "known_error": "The error of these figures isn't known, since our tests against measurement counted no such run."}, "notes": ["Where a cation has a lone pair, as Pb, Bi and Sn can, r²SCAN can greatly overstate the polar distortion, as it did in PbTiO₃ and Sn₂P₂S₆.", "The values leave out spin–orbit coupling.", "The remaining notes are on the crystal's structure and ground state.", "r²SCAN+rVV10 puts Cu's and Ag's filled d levels too high, so such a compound's gap is typically 0.6 to 1.1 eV too narrow, and can close."], "caution": "Some of these results are doubtful; see the notes after them.", "values": {"largest_r_pm_per_V": null, "largest_n3r_pm_per_V": null, "largest_n3r_over_the_permittivity_along_the_field_pm_per_V": null}, "structure": {"cell": {"a": 6.912, "b": 6.779, "c": 6.979, "alpha": 109.98, "beta": 116.33, "gamma": 101.41}, "sites": [["Ag", "1a", 0, 0, 0], ["Ag", "1a", 0.3973, 0.4236, 0.1757], ["Ba", "1a", 0.1576, 0.7306, 0.502], ["Sn", "1a", 0.7132, 0.1859, 0.5116], ["Te", "1a", 0.0961, 0.5794, 0.9205], ["Te", "1a", 0.3243, 0.2535, 0.4969], ["Te", "1a", 0.6582, 0.1785, 0.0923], ["S", "1a", 0.7365, 0.8468, 0.5468]], "relaxed_in": "r²SCAN+rVV10", "starting_structure": "a calculated one from the Open Quantum Materials Database"}, "ground_state": {"method": "r²SCAN+rVV10", "program": "dft", "energy_above_hull_meV_per_atom": 55, "magnetic_order": "none"}, "notes_on_the_results": {"notes": ["This run failed a check, so its figures are only in these notes, as calculated, and aren't given as values. In r²SCAN+rVV10 the least direct gap is only 0.33 eV, under our limit of 0.7 eV, below which a response of third order depends strongly on the gap, and may not be converged.", "The electrons' response keeps r²SCAN's own gap, which is about 0.4 eV on its k-mesh, though a mesh can miss the band edges. The cell is clamped, as above its acoustic resonances, so the part that a piezoelectric strain adds is left out.", "r in pm/V, with its electrons' and its ions' parts in brackets, and x along a and y in the plane of a and b: r₁₁ = +22.3 (+17.5, +4.76), r₂₃ = −7.80 (−7.36, −0.45), r₂₂ = +6.93 (+7.02, −0.10), r₄₂ = −6.18 (−6.46, +0.28), r₃₂ = −6.07 (−3.29, −2.78), r₃₃ = −6.01 (−6.28, +0.27), and the other independent entries are smaller.", "The largest coefficient for any polarisation of the light and direction of the field is 23.0 pm/V, for light polarised at θ = 83° from z and φ = 179° from x, and a field at θ = 77° from z and φ = 177° from x. The clamped permittivity along that field is 16.1.", "Of that coefficient, taken as positive, the electrons give +17.9 pm/V and the ions +5.07. The ions' largest parts come from the vibrations at 60 cm⁻¹ (+2.11 pm/V, with its kinetic energy 52% on Ag, 30% on Te and 13% on Sn) and 138 cm⁻¹ (+1.37 pm/V, with 37% on Ag, 36% on Te and 26% on S).", "The electrons' refractive index n at low frequency is 2.779 for light polarised at θ = 81° from z and φ = 53° from x; 2.898 at θ = 43° from z and φ = 153° from x; 3.116 at θ = 49° from z and φ = −45° from x (x lies along a, and z is normal to a and b). A field E changes the refractive index n by −n³rE/2.", "The product n³r reaches 566 pm/V, for about the same light and field as r.", "The ratio of n³r to the clamped permittivity along the field reaches 35.6 pm/V, for light polarised at θ = 87° from z and φ = 173° from x, and a field at θ = 75° from z and φ = −173° from x. There n is 2.927, the clamped permittivity is 15.7, and r is 22.2 pm/V, of which the electrons give +17.0 pm/V and the ions +5.19. The ions' largest parts come from the vibrations at 60 cm⁻¹ (+2.09 pm/V, with its kinetic energy 52% on Ag, 30% on Te and 13% on Sn) and 138 cm⁻¹ (+1.53 pm/V, with 37% on Ag, 36% on Te and 26% on S).", "The remaining notes are on the crystal's structure and ground state.", "The crystal's relaxation moved far from the starting structure."]}, "run_times": {"this_property": ["r²SCAN DFPT Raman tensors and χ⁽²⁾ with their ground state (8 atoms, 4×4×4 k-mesh, 252-point k-mesh for the density and further k-points of its own for the field's response): 49 min on 16 vCPUs (Intel Xeon).", "r²SCAN+rVV10 finite-difference Γ-point phonons with their ground state (8 atoms, 180 k-points): 3.5 min on 16 vCPUs (AMD EPYC).", "r²SCAN DFPT permittivity and Born charges with their ground state (8 atoms, 180 k-points, further k-points of its own for the field's response): 5.4 min on 16 vCPUs (Intel Xeon).", "Together these used 15 vCPU-hours."]}}